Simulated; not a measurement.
{"formula": "Cs3LiU2Se6", "space_group": "C2/m", "property": "plasma frequency and Fermi velocity", "method": {"name": "r²SCAN+rVV10", "program": "The DFT code and BoltzTraP2 26.3.1", "known_error": "In our tests on 28 metals, its plasma frequencies missed the measured ones by 13% in the median and were mostly too high, most of all in the magnets Fe and FeSn, at 1.7 and 2.6 times the measured."}, "notes": ["BoltzTraP2 interpolated the bands from 1208 irreducible k-points. The sums over the Fermi surface are at 300 K, without spin–orbit coupling. The plasma frequency is Drude's, unscreened. All electrons are taken to have one mean free path λ, which isn't calculated. Correlations that make electrons heavier are left out.", "In reality an actinide's 5f bands are much changed by spin–orbit coupling and by correlation, which are left out, so these figures are only a rough guide wherever those bands reach the Fermi level.", "These are the figures of the magnetic order that is given, and can change much with that order.", "The remaining notes are on the crystal's structure and ground state.", "A partly filled 5f shell has several states in r²SCAN, and a calculation can end in one that is up to 0.1 eV per atom above the lowest, with another gap and another ranking of the magnetic orders.", "The ground state's moments on uranium are the spins alone, without the orbital moments that spin–orbit coupling brings. The real moments on uranium, and their order, may be quite different, or they may vanish.", "r²SCAN puts the filled 5f levels of uranium too high and the empty ones too low, which can close a gap, and then makes its magnetic order unreliable.", "The ground state's two gaps alone don't show whether spin–orbit coupling has inverted the bands.", "r²SCAN+rVV10 can give a metal moments that are too large, or that the real one lacks, and can choose the wrong order."], "caution": "Some of these results are doubtful; see the notes after them.", "structure": {"cell": {"a": 7.334, "b": 12.727, "c": 8.623, "beta": 106.22}, "sites": [["Cs", "2a", 0, 0, 0], ["Cs", "4g", 0, 0.3424, 0], ["Li", "2d", 0, 0.5, 0.5], ["U", "4h", 0, 0.167, 0.5], ["Se", "4i", 0.2152, 0, 0.6813], ["Se", "8j", 0.2368, 0.3249, 0.6881]], "relaxed_in": "r²SCAN+rVV10", "starting_structure": "a calculated one from the Alexandria database"}, "values": {"plasma_frequency_eV": 0.38, "rms_fermi_velocity_1e5_m_per_s": 1.1, "resistivity_times_mean_free_path_1e-16_ohm_m2": 402, "lowest_plasma_frequency_eV": 0.06, "highest_plasma_frequency_eV": 0.56, "resistivity_times_mean_free_path_along_best_axis_1e-16_ohm_m2": 194, "resistivity_times_mean_free_path_along_worst_axis_1e-16_ohm_m2": null, "spin_polarisation_of_current_percent": 100}, "ground_state": {"method": "r²SCAN+rVV10", "program": "dft", "energy_above_hull_meV_per_atom": 11, "magnetic_order": "ferromagnetic", "kind_of_order_is_decided_in_this_method": false}, "notes_on_the_results": {"notes": ["Those differ slightly, which adds to the error of any difference between the runs, and can by itself fail a check.", "The plasma frequency is 0.56 eV along a, 0.35 along b and 0.06 normal to the ab plane, with a root mean square of 0.38.", "The resistivity times λ is 194 × 10⁻¹⁶ Ω m² along a, 449 along b and 11000 normal to the ab plane, with a harmonic mean of 402. A product of over 999 isn't given as a value, since it is only rough, and the k-mesh's noise can make it far too low.", "The mean plasma frequency is 0.38 eV for the majority spin and 0.00 eV for the minority spin, which add in squares. In these sums the two spins have 0.15 and 0.00 states per eV and atom. With one relaxation time, the current's spin polarisation is 100%, in favour of the majority spin.", "A plasma frequency under 0.2 eV may be mostly the k-mesh's noise.", "In this method it has few carriers, whose number rests on a slight overlap of the bands, so these figures are only rough.", "The remaining notes are on the crystal's structure and ground state.", "The magnetic order is undecided, since the states that were compared may fill their orbitals differently.", "The gap depends on the magnetic order: on the k-points of the final runs in r²SCAN+rVV10, an order with opposed spins at +15.2 meV per U has a gap of about 0.4 eV, where the given order has none.", "The ground state's bands, in r²SCAN+rVV10, touch or overlap only slightly, and that functional can close a real gap."]}, "run_times": {"this_property": ["r²SCAN+rVV10 single point with band energies, 5 runs (12 atoms, 245 k-points, spin-polarised): from 85 s (bands at 604 k-points) to 3.2 min (bands at 462 k-points) on 16 vCPUs, summing to 10 min.", "r²SCAN+rVV10 single point with band energies, 8 runs (12 atoms, 245 k-points, spin-polarised): from 2.4 min (bands at 72 k-points) to 6.8 min (bands at 604 k-points) on 16 vCPUs, summing to 33 min.", "BoltzTraP2, band interpolation and Boltzmann transport, 4 runs (12 atoms, 4 bands): from 2 s (72 irreducible k-points) to 6 s (1,208 irreducible k-points) on 4 vCPUs (Intel Xeon), summing to 12 s.", "Together these used 12 vCPU-hours."]}}